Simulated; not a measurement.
{"material": "P-6m2 MoP(0001) on R-3m PtTe(0001)", "family": "joints between two conductors", "design": {"substrate": "PtTe", "film": "MoP", "fit": 1}, "method": "One abrupt interface between two stoichiometric slabs in vacuum, at 0 K, with the film strained to the substrate. Indices are on the axes of each space group's standard setting. Each crystal was relaxed beforehand in r²SCAN+rVV10 in VASP. The learned potential PET-MAD ranked its faces and endings, and with D3 chose the arrangement, and but for magnetic metals and some other magnets set the film's thinning and inner displacements and each slab's far face, which DFT holds as they are. r²SCAN+rVV10 in our DFT code (PAW, 480 eV, dipole correction) relaxed up to 6 Å on each side of the interface, and the same atoms of each slab alone, for up to three pairs of endings. The values are those of the pair with the highest work of separation less the cost of its two cuts, which is the potential's less what the bare slabs gain in DFT.", "check_against_measurements": {"summary": "The works were compared with published values for 30 pairs. The 6 pairs of solid elements, whose values rest on estimated surface energies, were 0.27 J/m² off (root mean square), but the 24 of a metal on a carbide, nitride or boride, mostly measured as liquid drops and then raised by 28% (the median by which the solid metals' calculated surface energies exceed their liquids' measured surface tensions), were 1.3 J/m² too high on average, and their differences hardly beat predicting none (1.15 against 1.26 J/m²). The work functions of 41 faces, nearly all of elements, were 0.31 eV off, and 0.11 eV too low on average. Works between other compounds, and the distance, are unchecked. About a fifth of the library was added after this comparison: most of its magnets, ordered alloys and semimetals, every crystal of over 24 atoms, and those with Pr, Nd or a noble gas.", "properties": {"work of separation": {"bar": "missed, with an error in a change of 1.18 J/m², against a bar of 0.45 and 1.44 for predicting no change", "least_change_taken_as_resolved": "1.45 J/m²"}, "contact potential": {"bar": "missed, with an error in a change of 0.41 eV, against a bar of 0.30 and 0.82 for predicting no change", "least_change_taken_as_resolved": "0.45 eV"}}}, "warnings": ["Nothing tests how far the two crystals would react in time, or whether this interface could be grown. Other faces, endings or oxygen contents can give very different values."], "substrate": {"formula": "PtTe", "space_group": "R-3m", "lattice_lengths_A": [3.96, 3.96, 20.328], "face": "(0001)", "cells_in_the_ending": 1, "outer_planes_before_relaxing": "Te, Pt at 1.2 Å, Pt at 2.7 Å", "on_the_relaxed_bare_face": "each element's outermost atom lies at a depth of 0.0 Å for Te and 1.2 Å for Pt", "bare_work_function_eV": 4.78}, "film": {"formula": "MoP", "space_group": "P-6m2", "lattice_lengths_A": [3.229, 3.229, 3.18], "face": "(0001)", "cells_in_the_ending": 1, "outer_planes_before_relaxing": "Mo, P at 1.6 Å", "on_the_relaxed_bare_face": "each element's outermost atom lies at a depth of 0.0 Å for Mo and 1.4 Å for P", "note": "The lattice lengths are the unstrained crystal's, and the bare levels the strained film's.", "bare_work_function_eV": 4.18}, "fit": "13 cells of MoP(0001) on 9 of PtTe(0001), with [2-750] along [1-210], in 122.2 Å² and 176 atoms; the film is strained by +2.0% and +2.0% in the plane and −1.1% along its normal", "values": {"work_of_separation_J_per_m2": 2.44, "shortest_distance_across_A": 2.61, "contact_potential_eV": -0.6}, "standard_errors": {}, "definitions": {"work_of_separation_J_per_m2": "The energy to part the interface into two relaxed slabs, with the film still strained.", "shortest_distance_across_A": "The shortest distance between an atom of the substrate and one of the film.", "contact_potential_eV": "The film's work function less the substrate's, on the bare faces that join."}, "search": ["the learned potential PET-MAD, with D3's dispersion, relaxed 32 placings of 2 pairs of endings, and has a work of separation of 2.69 J/m² for this one", "PtTe ends, before relaxing and in one cell of its face, in Te, Pt at 1.2 Å, Pt at 2.7 Å", "MoP ends, before relaxing and in one cell of its face, in Mo, P at 1.6 Å"], "other_endings": [], "bonding": "shortest distance across 2.61 Å (Mo–Te, the film's atom first); contacts within 1.17 times their covalent radii and 0.7 Å of both atoms' shortest: Mo–Te 15.5 per nm² at 2.61–3.08 Å", "structure": {"cell_A": [[11.88, 0.0, 0.0], [-5.94, 10.288, 0.0], [0.0, 0.0, 38.4]], "symbols": "Te Pt Pt Te Te Pt Pt Te Te Pt Pt Te Te Pt Pt Te Te Pt Pt Te Te Pt Pt Te Te Pt Pt Te Te Pt Pt Te Te Pt Pt Te Te Pt Pt Te Te Pt Pt Te Te Pt Pt Te Te Pt Pt Te Te Pt Pt Te Te Pt Pt Te Te Pt Pt Te Te Pt Pt Te Te Pt Pt Te P Mo P Mo P Mo P Mo P Mo P Mo P Mo P Mo P Mo P Mo P Mo P Mo P Mo P Mo P Mo P Mo P Mo P Mo P Mo P Mo P Mo P Mo P Mo P Mo P Mo P Mo P Mo P Mo P Mo P Mo P Mo P Mo P Mo P Mo P Mo P Mo P Mo P Mo P Mo P Mo P Mo P Mo P Mo P Mo P Mo P Mo P Mo P Mo P Mo P Mo P Mo P Mo", "substrate_atoms": 72, "positions_from_the_learned_potential_A": [[1.97, 3.43, 7.25], [-0.01, 2.28, 8.49], [1.98, 1.14, 9.97], [11.88, 0.0, 11.23], [0.0, 2.37, 13.98], [1.92, 1.12, 15.22], [1.84, 3.41, 16.64], [-0.26, 2.19, 18.04], [-0.01, 6.86, 7.25], [-1.99, 5.71, 8.49], [-0.0, 4.57, 9.97], [9.9, 3.43, 11.23], [-2.06, 5.79, 13.94], [-0.06, 4.67, 15.2], [0.05, 6.99, 16.64], [-1.87, 5.84, 17.93], [-1.99, 10.29, 7.25], [-3.97, 9.14, 8.49], [-1.98, 8.0, 9.97], [7.92, 6.86, 11.23], [-3.96, 9.15, 13.94], [-1.98, 8.06, 15.22], [3.92, 0.01, 16.71], [-3.96, 9.15, 18.09], [5.93, 3.43, 7.25], [3.95, 2.28, 8.49], [5.94, 1.14, 9.97], [3.96, 0.0, 11.23], [3.93, 2.19, 13.94], [5.94, 1.1, 15.22], [5.89, 3.35, 16.64], [3.8, 2.33, 17.93], [3.95, 6.86, 7.25], [1.97, 5.71, 8.49], [3.96, 4.57, 9.97], [1.98, 3.43, 11.23], [1.98, 5.72, 13.94], [3.9, 4.48, 15.2], [4.04, 6.75, 16.65], [1.98, 5.71, 17.81], [1.97, 10.29, 7.25], [-0.01, 9.14, 8.49], [1.98, 8.0, 9.97], [-0.0, 6.86, 11.23], [0.07, 9.1, 13.97], [2.08, 8.0, 15.2], [8.02, 0.0, 16.64], [0.04, 9.42, 18.04], [9.89, 3.43, 7.25], [7.91, 2.28, 8.49], [9.9, 1.14, 9.97], [7.92, 0.0, 11.23], [7.92, 2.29, 14.01], [9.93, 1.17, 15.22], [9.84, 3.51, 16.64], [7.91, 2.29, 18.2], [7.91, 6.86, 7.25], [5.93, 5.71, 8.49], [7.92, 4.57, 9.97], [5.94, 3.43, 11.23], [5.86, 5.68, 13.98], [7.88, 4.6, 15.22], [-3.94, 6.89, 16.71], [6.16, 5.55, 18.04], [5.93, 10.29, 7.25], [3.95, 9.14, 8.49], [5.94, 8.0, 9.97], [3.96, 6.86, 11.23], [4.05, 9.18, 13.94], [5.98, 7.97, 15.22], [5.94, 10.26, 16.71], [4.01, 8.98, 17.95], [-3.06, 5.46, 31.15], [-3.52, 7.3, 29.6], [-3.07, 5.46, 28.03], [-3.53, 7.31, 26.45], [-3.09, 5.47, 24.86], [-3.54, 7.32, 23.27], [-3.08, 5.46, 21.65], [-3.53, 7.27, 20.11], [5.62, 4.66, 31.15], [5.16, 6.51, 29.6], [5.61, 4.67, 28.03], [5.15, 6.52, 26.45], [5.62, 4.68, 24.88], [5.17, 6.54, 23.32], [5.59, 4.7, 21.68], [5.04, 6.54, 20.25], [7.9, 2.29, 31.15], [7.44, 4.14, 29.6], [7.9, 2.29, 28.03], [7.44, 4.14, 26.45], [7.9, 2.3, 24.86], [7.43, 4.15, 23.3], [7.9, 2.3, 21.65], [7.39, 4.2, 20.21], [2.42, 3.87, 31.15], [1.96, 5.72, 29.6], [2.41, 3.88, 28.03], [1.96, 5.72, 26.45], [2.42, 3.86, 24.89], [1.96, 5.73, 23.4], [2.43, 3.9, 21.8], [1.96, 5.72, 20.4], [4.7, 1.5, 31.15], [4.25, 3.35, 29.6], [4.7, 1.5, 28.03], [4.24, 3.35, 26.45], [4.69, 1.48, 24.86], [4.26, 3.34, 23.35], [4.71, 1.5, 21.65], [4.16, 3.37, 20.32], [1.05, 9.41, 31.15], [6.53, 0.97, 29.6], [1.04, 9.42, 28.03], [6.53, 0.98, 26.45], [1.03, 9.42, 24.88], [6.52, 0.97, 23.3], [1.03, 9.39, 21.69], [6.51, 0.9, 20.21], [-0.78, 3.08, 31.15], [-1.24, 4.93, 29.6], [-0.78, 3.09, 28.03], [-1.24, 4.93, 26.45], [-0.78, 3.08, 24.88], [-1.26, 4.92, 23.35], [-0.75, 3.1, 21.69], [-1.18, 4.98, 20.32], [1.5, 0.71, 31.15], [1.05, 2.56, 29.6], [1.5, 0.71, 28.03], [1.04, 2.56, 26.45], [1.51, 0.7, 24.86], [1.05, 2.53, 23.33], [1.53, 0.72, 21.57], [1.12, 2.66, 20.26], [-2.15, 8.62, 31.15], [3.33, 0.18, 29.6], [-2.16, 8.63, 28.03], [3.33, 0.18, 26.45], [-2.18, 8.63, 24.86], [3.32, 0.16, 23.27], [-2.17, 8.61, 21.57], [3.37, 0.21, 20.12], [0.13, 6.25, 31.15], [-0.32, 8.1, 29.6], [0.13, 6.25, 28.03], [-0.33, 8.1, 26.45], [0.11, 6.26, 24.89], [-0.36, 8.11, 23.33], [0.13, 6.24, 21.8], [-0.28, 7.99, 20.26], [4.25, 10.2, 31.15], [9.73, 1.76, 29.6], [4.24, 10.21, 28.03], [9.72, 1.77, 26.45], [4.26, 10.22, 24.86], [9.73, 1.77, 23.3], [4.24, 10.22, 21.65], [9.81, 1.79, 20.22], [6.53, 7.83, 31.15], [6.07, 9.68, 29.6], [6.53, 7.83, 28.03], [6.07, 9.68, 26.45], [6.53, 7.85, 24.85], [6.09, 9.69, 23.27], [6.51, 7.86, 21.56], [6.03, 9.72, 20.11], [3.33, 7.04, 31.15], [2.87, 8.89, 29.6], [3.33, 7.04, 28.03], [2.87, 8.89, 26.45], [3.34, 7.06, 24.89], [2.87, 8.92, 23.35], [3.31, 7.05, 21.79], [2.88, 8.82, 20.32]], "relaxed_positions_A": [[1.97, 3.43, 7.25], [-0.01, 2.28, 8.49], [1.98, 1.14, 9.97], [11.88, 0.0, 11.23], [0.01, 2.4, 14.0], [1.91, 1.12, 15.22], [1.8, 3.39, 16.66], [-0.31, 2.16, 18.05], [-0.01, 6.86, 7.25], [-1.99, 5.71, 8.49], [-0.0, 4.57, 9.97], [9.9, 3.43, 11.23], [-2.08, 5.79, 13.95], [-0.07, 4.69, 15.21], [0.04, 7.03, 16.67], [-1.86, 5.87, 17.95], [-1.99, 10.29, 7.25], [-3.97, 9.14, 8.49], [-1.98, 8.0, 9.97], [7.92, 6.86, 11.23], [-3.97, 9.15, 13.95], [-1.98, 8.07, 15.22], [3.91, 0.02, 16.72], [-3.97, 9.15, 18.09], [5.93, 3.43, 7.25], [3.95, 2.28, 8.49], [5.94, 1.14, 9.97], [3.96, 0.0, 11.23], [3.94, 2.18, 13.94], [5.93, 1.09, 15.22], [5.87, 3.34, 16.62], [3.75, 2.34, 17.95], [3.95, 6.86, 7.25], [1.97, 5.71, 8.49], [3.96, 4.57, 9.97], [1.98, 3.43, 11.23], [1.96, 5.72, 13.94], [3.88, 4.47, 15.21], [4.06, 6.73, 16.66], [1.97, 5.71, 17.77], [1.97, 10.29, 7.25], [-0.01, 9.14, 8.49], [1.98, 8.0, 9.97], [-0.0, 6.86, 11.23], [0.07, 9.08, 13.98], [2.08, 8.0, 15.21], [8.02, 0.0, 16.63], [0.03, 9.46, 18.05], [9.89, 3.43, 7.25], [7.91, 2.28, 8.49], [9.9, 1.14, 9.97], [7.92, 0.0, 11.23], [7.91, 2.29, 14.01], [9.93, 1.18, 15.22], [9.83, 3.52, 16.62], [7.91, 2.29, 18.24], [7.91, 6.86, 7.25], [5.93, 5.71, 8.49], [7.92, 4.57, 9.97], [5.94, 3.43, 11.23], [5.82, 5.68, 14.0], [7.86, 4.6, 15.22], [-3.94, 6.89, 16.72], [6.18, 5.52, 18.05], [5.93, 10.29, 7.25], [3.95, 9.14, 8.49], [5.94, 8.0, 9.97], [3.96, 6.86, 11.23], [4.05, 9.19, 13.95], [5.98, 7.97, 15.22], [5.94, 10.25, 16.71], [4.02, 8.94, 17.95], [-3.06, 5.46, 31.15], [-3.52, 7.31, 29.61], [-3.06, 5.46, 28.03], [-3.52, 7.31, 26.46], [-3.08, 5.47, 24.88], [-3.54, 7.32, 23.28], [-3.08, 5.44, 21.68], [-3.53, 7.25, 20.14], [5.62, 4.67, 31.15], [5.16, 6.51, 29.61], [5.62, 4.67, 28.03], [5.16, 6.52, 26.46], [5.62, 4.68, 24.89], [5.17, 6.56, 23.33], [5.6, 4.73, 21.73], [5.07, 6.57, 20.25], [7.91, 2.29, 31.15], [7.45, 4.14, 29.61], [7.9, 2.3, 28.03], [7.44, 4.14, 26.46], [7.9, 2.3, 24.89], [7.44, 4.15, 23.32], [7.9, 2.3, 21.72], [7.37, 4.18, 20.24], [2.42, 3.88, 31.15], [1.97, 5.72, 29.61], [2.42, 3.88, 28.03], [1.96, 5.73, 26.46], [2.42, 3.87, 24.91], [1.96, 5.73, 23.38], [2.45, 3.89, 21.78], [1.96, 5.72, 20.38], [4.71, 1.5, 31.15], [4.25, 3.35, 29.61], [4.7, 1.51, 28.03], [4.25, 3.35, 26.46], [4.7, 1.49, 24.88], [4.26, 3.35, 23.35], [4.73, 1.5, 21.68], [4.23, 3.39, 20.34], [1.05, 9.42, 31.15], [6.53, 0.97, 29.61], [1.05, 9.42, 28.03], [6.53, 0.98, 26.46], [1.04, 9.41, 24.89], [6.52, 0.97, 23.32], [1.01, 9.38, 21.73], [6.53, 0.9, 20.24], [-0.78, 3.08, 31.15], [-1.23, 4.93, 29.61], [-0.78, 3.09, 28.03], [-1.24, 4.94, 26.46], [-0.78, 3.08, 24.9], [-1.25, 4.93, 23.35], [-0.74, 3.08, 21.74], [-1.18, 4.95, 20.34], [1.51, 0.71, 31.15], [1.05, 2.56, 29.61], [1.5, 0.71, 28.03], [1.05, 2.56, 26.46], [1.51, 0.7, 24.88], [1.07, 2.54, 23.33], [1.54, 0.71, 21.61], [1.11, 2.62, 20.27], [-2.15, 8.62, 31.15], [3.34, 0.18, 29.61], [-2.15, 8.63, 28.03], [3.33, 0.19, 26.46], [-2.17, 8.63, 24.88], [3.33, 0.17, 23.28], [-2.17, 8.6, 21.61], [3.39, 0.21, 20.13], [0.14, 6.25, 31.15], [-0.32, 8.1, 29.61], [0.13, 6.25, 28.03], [-0.32, 8.1, 26.46], [0.12, 6.26, 24.91], [-0.36, 8.09, 23.33], [0.14, 6.23, 21.79], [-0.31, 8.0, 20.26], [4.25, 10.21, 31.15], [9.73, 1.77, 29.61], [4.25, 10.21, 28.03], [9.73, 1.77, 26.46], [4.26, 10.21, 24.88], [9.74, 1.77, 23.32], [4.24, 10.24, 21.69], [9.81, 1.81, 20.24], [6.54, 7.83, 31.15], [6.08, 9.68, 29.61], [6.53, 7.84, 28.03], [6.07, 9.68, 26.46], [6.54, 7.85, 24.88], [6.09, 9.69, 23.28], [6.52, 7.88, 21.6], [6.03, 9.73, 20.13], [3.34, 7.04, 31.15], [2.88, 8.89, 29.61], [3.33, 7.05, 28.03], [2.87, 8.89, 26.46], [3.34, 7.05, 24.91], [2.87, 8.91, 23.35], [3.3, 7.06, 21.78], [2.86, 8.86, 20.33]], "largest_force_eV_per_A": 0.028}, "run_times": ["structure search with the learned potential PET-MAD and D3 (176 atoms): 238 s on 16 vCPUs (AMD EPYC).", "r²SCAN+rVV10 relaxation of a slab in our DFT code, 3 runs (72 to 176 atoms): 40 to 645 s each on 16 vCPUs (AMD EPYC, Intel Xeon).", "r²SCAN+rVV10 single point of a slab in our DFT code (176 atoms): 429 s on 60 vCPUs (Intel Xeon).", "r²SCAN+rVV10 single point of a slab in our DFT code, 2 runs (72 to 104 atoms): 48 to 68 s each on 16 vCPUs (AMD EPYC)."]}